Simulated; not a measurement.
{"formula": "C6H6N4O4", "space_group": "Cc", "property": "band gap", "method": {"name": "HSE06, without phonons or spin–orbit coupling, but for the values that name the coupling", "program": "dft", "known_error": ""}, "notes": ["HSE06's band edges were sought on its k-mesh, at points where the ground state's bands lie at or near their edges, and where its own levels pointed to a narrower gap. So a place that symmetry doesn't fix is usually taken from those bands, and is only rough.", "Coordinates of k are in the reciprocal axes of the conventional cell."], "caution": "The crystal's structure or ground state is in some doubt; see the notes after the results.", "structure": {"cell": {"a": 12.469, "b": 9.118, "c": 7.345, "beta": 122.05}, "sites": [["C", "4a", 0, 0.0315, 0], ["C", "4a", 0.0487, 0.3325, 0.0835], ["C", "4a", 0.1083, 0.0844, 0.1962], ["C", "4a", 0.1297, 0.2332, 0.2366], ["C", "4a", 0.4205, 0.3606, 0.3462], ["C", "4a", 0.4447, 0.2143, 0.3846], ["H", "4a", 0.032, 0.1866, 0.5668], ["H", "4a", 0.2106, 0.2707, 0.3866], ["H", "4a", 0.287, 0.37, 0.7708], ["H", "4a", 0.3406, 0.3979, 0.1945], ["H", "4a", 0.371, 0.2306, 0.7712], ["H", "4a", 0.3854, 0.1341, 0.2636], ["O", "4a", 0.0053, 0.4252, 0.4898], ["O", "4a", 0.1648, 0.4778, 0.8079], ["O", "4a", 0.1857, 0.1461, 0.827], ["O", "4a", 0.2824, 0.0409, 0.5318], ["N", "4a", 0.074, 0.4846, 0.1296], ["N", "4a", 0.1969, 0.0116, 0.8599], ["N", "4a", 0.3663, 0.3417, 0.7699], ["N", "4a", 0.4724, 0.39, 0.96]], "relaxed_in": "r²SCAN+rVV10", "starting_structure": "a measured one from the Crystallography Open Database"}, "values": {"band_gap_eV": 2.24, "gap_type": "indirect", "valence_top_at": "zone-boundary point k = (1, 0, 0)", "conduction_bottom_at": "zone-boundary point k = (1, 0, −0.5)", "least_direct_gap_eV": 2.33, "least_direct_gap_at": "near k = (0.98, 0.09, −0.29)", "band_gap_with_spin_orbit_eV": 2.24}, "ground_state": {"method": "r²SCAN+rVV10", "program": "dft", "energy_above_hull_meV_per_atom": 525, "band_gap_eV": 1.53, "magnetic_order": "none"}, "notes_on_the_results": {"notes": ["Spin–orbit coupling doesn't change the gap in r²SCAN on this structure, and so is taken not to change HSE06's.", "The remaining notes are on the crystal's structure and ground state.", "Its volume ends 5% smaller than in the measured structure from which it began. The calculation leaves out thermal and zero-point expansion.", "Another structure of this formula, a measured one (COD 2218124) in space group P-1, made of separate C₆H₆O₄N₄ molecules whose atoms are bonded differently, lies 81 meV per atom below the crystal."]}, "run_times": {"this_property": ["HSE06 single point with band energies (40 atoms, 3×3×3 k-mesh, bands at 7 k-points): 45 s on 16 vCPUs (Intel Xeon).", "r²SCAN single point (40 atoms, 24 k-points): 19 s on 4 vCPUs (Intel Xeon).", "r²SCAN single point (40 atoms, 120 k-points): 20 s on 16 vCPUs (Intel Xeon).", "r²SCAN single point with band energies, 3 runs (40 atoms, 24 k-points): from 10 s (bands at 15 k-points) to 28 s (bands at 67 k-points) on 16 vCPUs (Intel Xeon), summing to 59 s.", "r²SCAN+SOC single point with band energies (40 atoms, 24 k-points, with a search for the band edges over many further k-points): 1.9 min on 16 vCPUs (Intel Xeon).", "Together these used 66 vCPU-minutes.", "Of these, the runs added for a study of the band edges with spin–orbit coupling (methods run: r²SCAN, r²SCAN+SOC) used 54 vCPU-minutes.", "A calculation may also rest on runs that weren't added for it."]}}